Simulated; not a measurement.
{"series": "on hydroxylated rutile SnO₂(110), with 4.7 terminal OH and 4.7 bridging OH per nm²: GaL₃ binds at O–H and loses L as HL", "what_changes": "the ligand L", "about": "These values are gathered from the members' own records, and the series may have further members that aren't given here. A pair of members is compared in the methods that have both. The methods disagree on it if two put it in opposite orders, each by more than any stated margin, and it's otherwise too close to tell if one is within that margin. Signs are counted likewise. A percentage is null where the mean size is within the margin. Agreement between methods doesn't show that they're right.", "quantities": [{"quantity": "the barrier from the lowest earlier minimum on the surface to the saddle, in eV"}, {"quantity": "the largest rise on the whole way from the reactants to the products, any desorption included, in eV", "methods_and_checks": ["Plane-wave PAW DFT on slabs in the DFT code, with no zero-point terms. A learned potential proposed the structures, r²SCAN+rVV10 converged them, and any other method is a single point on those. This sort of step missed our check against measurements. Against 4 measured apparent activation energies, of silanes with silica's OH and of water with Al–CH₃, with zero-point terms added, r²SCAN+rVV10 was off by 0.27 eV on average (31% of their mean size), and too low in 2. On the same structures the error was 0.26 eV (30%) in HSE06-D3(BJ), 0.28 eV (33%) in rev-vdW-DF2, 0.48 eV (56%) in RPBE. Of 5 differences over 0.3 eV between those cases, r²SCAN+rVV10 had the right sign in 3, and was off by 0.45 eV (55%) on average. One reference was measured in supercritical CO₂, and one is our slope through two measured rates. No barrier of a metal precursor, or on a nitride, was checked. As a rough test of energies, one molecule's ligand exchanges in r²SCAN+rVV10 released this share of a whole cycle's measured heat, which includes the film's condensation: 72% for Al₂O₃. RPBE has no dispersion term, so can put a state that dispersion binds, as it does a large adsorbed molecule, far too high. The methods' agreement is therefore also counted without it."], "members": [{"member": "Cl (monomer)", "note": "Its own record lists a doubt.", "r²SCAN+rVV10": 1.42, "HSE06-D3(BJ)": 1.46, "rev-vdW-DF2": 1.32, "RPBE": 1.04}, {"member": "Et", "note": "Its own record lists a doubt.", "r²SCAN+rVV10": 0.43, "HSE06-D3(BJ)": 0.47, "rev-vdW-DF2": 0.5, "RPBE": 1.14}, {"member": "Me", "note": "Its own record lists a doubt.", "r²SCAN+rVV10": 0.44, "HSE06-D3(BJ)": 0.48, "rev-vdW-DF2": 0.38, "RPBE": 0.85}, {"member": "NMe₂ (monomer)", "note": "A path with no barrier was found. The rise from the adsorbed complex is unknown."}], "agreement": {"margin": 0.03, "all methods but RPBE": {"on_each_member's_sign": {"agree": 3, "disagree": 0}, "on_each_pair's_order": {"agree": 2, "disagree": 0, "too_close_to_tell": 1}}, "all methods": {"on_each_member's_sign": {"agree": 3, "disagree": 0}, "on_each_pair's_order": {"agree": 1, "disagree": 1, "too_close_to_tell": 1}}, "HSE06-D3(BJ) against r²SCAN+rVV10": {"on_each_member's_sign": {"agree": 3, "disagree": 0}, "on_each_pair's_order": {"agree": 2, "disagree": 0, "too_close_to_tell": 1}, "mean_difference": 0.04, "mean_absolute_difference_as_percent_of_the_mean_size": 5.2, "mean_absolute_difference_in_changes_between_members_as_percent_of_their_mean_size": 0.0}, "rev-vdW-DF2 against r²SCAN+rVV10": {"on_each_member's_sign": {"agree": 3, "disagree": 0}, "on_each_pair's_order": {"agree": 2, "disagree": 0, "too_close_to_tell": 1}, "mean_difference": -0.03, "mean_absolute_difference_as_percent_of_the_mean_size": 10.0, "mean_absolute_difference_in_changes_between_members_as_percent_of_their_mean_size": 17.2}, "RPBE against r²SCAN+rVV10": {"on_each_member's_sign": {"agree": 3, "disagree": 0}, "on_each_pair's_order": {"agree": 1, "disagree": 1, "too_close_to_tell": 1}, "mean_difference": 0.247, "mean_absolute_difference_as_percent_of_the_mean_size": 65.5, "mean_absolute_difference_in_changes_between_members_as_percent_of_their_mean_size": 110.1}}}, {"quantity": "the saddle's energy from the gas, in eV"}, {"quantity": "the adsorption energy, in eV", "methods_and_checks": ["Plane-wave PAW DFT on slabs in the DFT code, with no zero-point terms. A learned potential proposed the structures, r²SCAN+rVV10 converged them, and any other method is a single point on those. This sort of step missed our check against measurements. Against 4 measured apparent activation energies, of silanes with silica's OH and of water with Al–CH₃, with zero-point terms added, r²SCAN+rVV10 was off by 0.27 eV on average (31% of their mean size), and too low in 2. On the same structures the error was 0.26 eV (30%) in HSE06-D3(BJ), 0.28 eV (33%) in rev-vdW-DF2, 0.48 eV (56%) in RPBE. Of 5 differences over 0.3 eV between those cases, r²SCAN+rVV10 had the right sign in 3, and was off by 0.45 eV (55%) on average. One reference was measured in supercritical CO₂, and one is our slope through two measured rates. No barrier of a metal precursor, or on a nitride, was checked. As a rough test of energies, one molecule's ligand exchanges in r²SCAN+rVV10 released this share of a whole cycle's measured heat, which includes the film's condensation: 72% for Al₂O₃. RPBE has no dispersion term, so can put a state that dispersion binds, as it does a large adsorbed molecule, far too high. The methods' agreement is therefore also counted without it."]}, {"quantity": "the reaction energy, in eV", "methods_and_checks": ["Plane-wave PAW DFT on slabs in the DFT code, with no zero-point terms. A learned potential proposed the structures, r²SCAN+rVV10 converged them, and any other method is a single point on those. This sort of step missed our check against measurements. Against 4 measured apparent activation energies, of silanes with silica's OH and of water with Al–CH₃, with zero-point terms added, r²SCAN+rVV10 was off by 0.27 eV on average (31% of their mean size), and too low in 2. On the same structures the error was 0.26 eV (30%) in HSE06-D3(BJ), 0.28 eV (33%) in rev-vdW-DF2, 0.48 eV (56%) in RPBE. Of 5 differences over 0.3 eV between those cases, r²SCAN+rVV10 had the right sign in 3, and was off by 0.45 eV (55%) on average. One reference was measured in supercritical CO₂, and one is our slope through two measured rates. No barrier of a metal precursor, or on a nitride, was checked. As a rough test of energies, one molecule's ligand exchanges in r²SCAN+rVV10 released this share of a whole cycle's measured heat, which includes the film's condensation: 72% for Al₂O₃. RPBE has no dispersion term, so can put a state that dispersion binds, as it does a large adsorbed molecule, far too high. The methods' agreement is therefore also counted without it."]}]}